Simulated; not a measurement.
{"subject": "A step of wet etching: the Si–Si bond of SiH–Si at a corner of a ten-atom cage cut from silicon and capped with H, as on a (111) face, attacked in water by H₂O₂ with F⁻, as an oxidant, with 3 further water molecules", "context": "The cluster is a free molecule that stands for one site of silicon, with no lattice to hold it. The etchant is met in buffered HF with H₂O₂. Clusters and etchants are crossed systematically, so this needn't be a workable etch, and one step's rate isn't a film's etch rate.", "cluster_smiles": "[SiH2]1[SiH]2[SiH2][SiH]3[SiH2][SiH]1[SiH2][SiH:1]([SiH2]2)[SiH2:2]3", "etchant_smiles": "[OH:3][OH:4].[F-]", "numbered_atoms": "1 is the centre, 2 leaves it, and 3 or an atom like it attacks, and parts from 4. Protons on N, O, S and halogens are free to move, so the names are of the starting forms.", "total_charge": -1, "method": {"search": "A learned potential (OrbMol-v2), with a correction for the solvent that we fitted to DFT, searched at random for the complexes, intermediates and saddles, with protons passing directly or by way of the other molecules. It kept only paths on which the named etchant breaks the named bond, though a water may bind the centre too, and which leave the cluster's other bonds whole. So an attack by another of the molecules, on another bond or on a capping group may be faster. Most of that search ran on a quicker network that we taught to copy the potential, which then refined the lowest. All structures are closed shells, so no path by way of radicals, or of the solid's own electrons and holes, was searched.", "structures_and_vibrations": "B3LYP-D4 in PySCF, in a C-PCM continuum of water with SMD's radii (but at least 2 Å for metals), then converged the lowest candidates, followed each saddle downhill to both its ends by relaxations in short steps, and gave the vibrations, by differences of its forces. Its basis is def2-SVP on H to F, and def2-TZVP on heavier atoms without the main groups' f functions, with diffuse functions on N, chalcogens and halogens. Every structure, vibration and energy here is from DFT or beyond. ", "energies": "Final energies are single points by PySCF, in the def2-TZVPD basis with density fitting, in SMD's continuum of water at 25 °C, with SMD18's radii for Br and I and at least 2 Å for each metal. Elements past Kr have def2's scalar-relativistic core potentials, and there is no other relativity, no spin–orbit coupling and no counterpoise correction. The second continuum is C-PCM, with 1.2 times the van der Waals radii (1.32 Å for H, and at least 2.4 Å for metals) and no surface tensions. The values in a vacuum are on the same structures. There most ions with two or more negative charges don't bind their last electrons, which only the basis holds in. CCSD(T) is a composite estimate of its basis limit in a vacuum, with ωB97M-V's solvation energy added: Hartree–Fock in quadruple zeta, MP2's correlation extrapolated from triple and quadruple zeta (both by PySCF), and Psi4's DLPNO-CCSD(T) less its local MP2 in triple zeta, with its normal cut-offs, but for a tight one on pairs and looser ones on triples. The bases are jun-cc-pV(n+d)Z for H, B to F and Al to Cl, cc-pwCVnZ for the d block, and aug-cc-pwCVnZ less its highest diffuse shell for the heavier p block, with core potentials from Cu on. The d block's outer cores and the heavier p block's d shells are correlated, and other cores are frozen. On 14 small reactions of ours, the local approximation was 0.014 eV (0.6% of their mean size) from canonical CCSD(T) on average, and at most 0.04 eV (3%), and bound every complex a little too weakly.", "charges_and_bond_orders": "Charges, Wiberg's bond orders (both in intrinsic atomic orbitals) and frontier levels are ωB97M-V's in SMD. Atoms are numbered by their lines in that point's own structure, and angles are in degrees.", "free_energies": "A free energy adds to each method's energy the zero-point and thermal terms of a rigid rotor and harmonic oscillator, with Grimme's free-rotor entropy for soft modes, at 1 mol/L. Each state is the lowest arrangement that was found for it, with no symmetry number or entropy of conformers, so values are for one bond. Changes of conformer and of hydrogen bonds, the moves of protons away from an intermediate's centre or within the reactants' and products' complexes, and a metal's uptake of water are all taken to be fast.", "barriers_and_rates": "The barrier is the largest rise in free energy along the path, from the separate reactants, their complex, or any intermediate that is reached before that rise's top. B3LYP-D4, with estimated thermal terms, judges which minima off the path are so reached. But where such a minimum seemed deep enough to raise the barrier, and its way in lay within about 30 kJ/mol of that top, ωB97M-V at 25 °C settles it for all methods. Every method's barrier is along the path that is lowest by ωB97M-V, which needn't be its own lowest. Rates are Eyring's, with no tunnelling or recrossing. The continuum is that of pure water at 25 °C at every temperature, which is a rough stand-in for a hot or concentrated bath, and its own entropy is counted in the energy. Bringing molecules together costs a gas's entropy here, so a barrier from the separate reactants probably grows too fast with temperature, by roughly 15 kJ/mol in 100 K, and these rates give no reliable activation energy."}, "known_errors": "These calculations missed their check against measurements, in every method. On 31 measured rates of molecules in water, ωB97M-V's barriers are 13 kJ/mol (17%) off on average, which is over a hundredfold in rate. It orders 49 of 53 clearly different pairs of molecules' rates rightly, but its differences are about as far off as the measured ones are large. Against 19 etch rates of Si, Ge and their compounds, each taken as one site's barrier, it's 27 kJ/mol (30%) off, and orders only 16 of 21 clear pairs rightly, so it doesn't predict selectivities. Its 22 activation energies are 30 kJ/mol (51%) too low on average. No molecule tested an oxidation, fluoride's attack on Si, or any bond of Si or Ge but Si–O, and nothing tested HfO₂, ZrO₂, a low-k film or any III–V compound but AlN. For Si–Si and Si–H bonds, ωB97M-V's barriers are 4 kJ/mol (5%) off on average against five etch rates of silicon, in baths with no oxidant. In our oxidations by peroxides, ωB97M-V is on average 14 kJ/mol (about 12% of the barrier) above CCSD(T) at 100 highest saddles whose O–O is over 1.7 Å, by up to 49, but on average level with it at 292 shorter ones. So a barrier with a long O–O is probably too high, and its choice between two mechanisms with unlike O–O lengths is unreliable. The products' complex is the lowest oxidised form that was found, which may lie further steps beyond the last saddle. In our own tests, three new searches in place of the one, with an earlier and less thorough way of following them up, moved 102 barriers by 4 kJ/mol (6%) on average, 13 of them by over 10, and by at most 26. Converging and vibrating the structures again in a triple-zeta basis on every atom moved 21 smaller cases' barriers by 1.2 kJ/mol (1.4%) on average, and by at most 4. The forces leave out the grid's response. Adding it, on a finer grid, moved 34 structures' free energies by 0.3 kJ/mol on average (0.4% of a typical barrier), and by at most 3.", "separate_reactants": {"about": "The zero of every level is the cluster alone at 1 mol/L, and the etchant together with its waters at 1 mol/L, each in the continuum. That leaves out the coming together of F⁻ and H₂O₂ from a dilute bath, whose free energy is −6 kJ/mol by ωB97M-V at 1 mol/L, from three waters round each. The etchant's waters are arranged as in a further search, for forms with fewer hydrogen bonds, whose softer vibrations lower the free energy. ", "cluster": {"centre": "Si8", "centre's_charge": 0.03, "centre's_neighbours": [{"atoms": "Si8–Si10", "group": "SiH₂(Si), which leaves", "length_ang": 2.347, "bond_order": 0.99, "charge": 0.24}, {"atoms": "Si8–Si7", "group": "SiH₂(Si)", "length_ang": 2.347, "bond_order": 0.99, "charge": 0.24, "angle_from_the_leaving_atom": 109}, {"atoms": "Si8–Si9", "group": "SiH₂(Si)", "length_ang": 2.347, "bond_order": 0.99, "charge": 0.24, "angle_from_the_leaving_atom": 109}, {"atoms": "Si8–H22", "group": "H", "length_ang": 1.492, "bond_order": 0.96, "charge": -0.08, "angle_from_the_leaving_atom": 110}], "highest_filled_eV": -9.508, "lowest_empty_eV": 0.382}, "etchant_with_its_waters": {"molecules": "H₂O₂ + F⁻ + 3 H₂O", "highest_filled_eV": -10.671, "imaginary_modes_counted_as_real_per_cm": ["10i"]}}, "mechanism": "oxidation in several steps", "lowest_path_found": [{"point": "the reactants' complex", "molecules": "Si₁₀H₁₆ + H₂O₂ + F⁻ + 3 H₂O", "free_energy_at_25_C_kJ_per_mol": {"ωB97M-V": 44.0, "PBE0-D3(BJ)": 42.5, "r²SCAN-D4": 39.4, "LC-ωPBE-D3(BJ)": 47.1, "ωB97M-V in C-PCM": 46.0}, "energy_without_thermal_terms_by_ωB97M-V_kJ_per_mol": -33.9, "centre": "Si8", "centre's_charge": 0.03, "centre's_neighbours": [{"atoms": "Si8–Si10", "group": "SiH₂(Si), which leaves", "length_ang": 2.347, "bond_order": 0.99, "charge": 0.24}, {"atoms": "Si8–Si7", "group": "SiH₂(Si)", "length_ang": 2.349, "bond_order": 0.99, "charge": 0.24, "angle_from_the_leaving_atom": 108}, {"atoms": "Si8–Si9", "group": "SiH₂(Si)", "length_ang": 2.347, "bond_order": 0.99, "charge": 0.24, "angle_from_the_leaving_atom": 112}, {"atoms": "Si8–H28", "group": "H", "length_ang": 1.491, "bond_order": 0.96, "charge": -0.08, "angle_from_the_leaving_atom": 110}]}, {"point": "saddle 1", "what": "Between the two ends of its descents, Si10–O11 forms, H33 moves from O11 to O14 and H35 moves from O14 to F13.", "unstable_mode_per_cm": "241i", "that_mode_mostly_changes": ["O11–H33", "O14–H33", "O14–H35", "Si10–O11"], "free_energy_at_25_C_kJ_per_mol": {"ωB97M-V": 94.5, "LC-ωPBE-D3(BJ)": 104.3, "ωB97M-V in C-PCM": 87.3}, "energy_without_thermal_terms_by_ωB97M-V_kJ_per_mol": 24.0, "centre": "Si8", "centre's_charge": 0.03, "centre's_neighbours": [{"atoms": "Si8–Si10", "group": "SiH₂(O)(Si), which leaves", "length_ang": 2.351, "bond_order": 0.96, "charge": 0.34}, {"atoms": "Si8–Si7", "group": "SiH₂(Si)", "length_ang": 2.346, "bond_order": 0.99, "charge": 0.24, "angle_from_the_leaving_atom": 114}, {"atoms": "Si8–Si9", "group": "SiH₂(Si)", "length_ang": 2.349, "bond_order": 0.99, "charge": 0.24, "angle_from_the_leaving_atom": 106}, {"atoms": "Si8–H28", "group": "H", "length_ang": 1.495, "bond_order": 0.96, "charge": -0.09, "angle_from_the_leaving_atom": 112}], "other_changing_bonds": [{"atoms": "Si10–O11", "length_ang": 2.29, "bond_order": 0.17}, {"atoms": "O11–H33", "length_ang": 1.357, "bond_order": 0.31}, {"atoms": "F13–H35", "length_ang": 1.066, "bond_order": 0.48}, {"atoms": "O14–H33", "length_ang": 1.103, "bond_order": 0.55}, {"atoms": "O14–H35", "length_ang": 1.305, "bond_order": 0.34}]}, {"point": "intermediate 1", "what": "an intermediate with the bond whole", "molecules": "Si₁₀H₁₇O₂⁻ + HF + 3 H₂O", "free_energy_at_25_C_kJ_per_mol": {"ωB97M-V": 88.3, "PBE0-D3(BJ)": 85.7, "r²SCAN-D4": 75.8, "LC-ωPBE-D3(BJ)": 104.7, "ωB97M-V in C-PCM": 76.3}, "energy_without_thermal_terms_by_ωB97M-V_kJ_per_mol": 13.1, "centre": "Si8", "centre's_charge": -0.02, "centre's_neighbours": [{"atoms": "Si8–Si10", "group": "SiH₂(O)(Si), which leaves", "length_ang": 2.37, "bond_order": 0.91, "charge": 0.53}, {"atoms": "Si8–Si7", "group": "SiH₂(Si)", "length_ang": 2.349, "bond_order": 0.99, "charge": 0.23, "angle_from_the_leaving_atom": 112}, {"atoms": "Si8–Si9", "group": "SiH₂(Si)", "length_ang": 2.349, "bond_order": 0.99, "charge": 0.23, "angle_from_the_leaving_atom": 112}, {"atoms": "Si8–H28", "group": "H", "length_ang": 1.496, "bond_order": 0.94, "charge": -0.1, "angle_from_the_leaving_atom": 113}]}, {"point": "saddle 2", "what": "Between the two ends of its descents, Si8–O11 forms, Si8–Si10 breaks, O11–O12 breaks, H33 moves from O14 to O12, H35 moves from O16 to O14, H38 moves from F13 to O15 and H39 moves from O15 to O16.", "unstable_mode_per_cm": "494i", "that_mode_mostly_changes": ["O11–O12", "Si8–O11"], "free_energy_at_25_C_kJ_per_mol": {"ωB97M-V": 119.9, "PBE0-D3(BJ)": 109.3, "r²SCAN-D4": 75.8, "LC-ωPBE-D3(BJ)": 150.6, "ωB97M-V in C-PCM": 110.6}, "energy_without_thermal_terms_by_ωB97M-V_kJ_per_mol": 43.4, "centre": "Si8", "centre's_charge": -0.01, "centre's_neighbours": [{"atoms": "Si8–Si10", "group": "SiH₂(O)(Si), which leaves", "length_ang": 2.508, "bond_order": 0.64, "charge": 0.57}, {"atoms": "Si8–Si7", "group": "SiH₂(Si)", "length_ang": 2.353, "bond_order": 0.97, "charge": 0.22, "angle_from_the_leaving_atom": 105}, {"atoms": "Si8–Si9", "group": "SiH₂(Si)", "length_ang": 2.338, "bond_order": 0.99, "charge": 0.23, "angle_from_the_leaving_atom": 119}, {"atoms": "Si8–O11", "group": "O(O)(Si)", "length_ang": 2.512, "bond_order": 0.17, "charge": -0.57, "hydrogen_bonds_accepted": 1, "angle_from_the_leaving_atom": 41}, {"atoms": "Si8–H28", "group": "H", "length_ang": 1.498, "bond_order": 0.95, "charge": -0.1, "angle_from_the_leaving_atom": 112}], "other_changing_bonds": [{"atoms": "O11–O12", "length_ang": 1.638, "bond_order": 0.79}, {"atoms": "F13–H38", "length_ang": 1.033, "bond_order": 0.53}, {"atoms": "O15–H38", "length_ang": 1.373, "bond_order": 0.29}]}, {"point": "the products' complex", "molecules": "Si₁₀H₁₆O + F⁻ + 4 H₂O", "free_energy_at_25_C_kJ_per_mol": {"ωB97M-V": -417.6, "PBE0-D3(BJ)": -392.5, "r²SCAN-D4": -408.6, "LC-ωPBE-D3(BJ)": -403.6, "ωB97M-V in C-PCM": -416.0}, "energy_without_thermal_terms_by_ωB97M-V_kJ_per_mol": -498.8, "centre": "Si8", "centre's_charge": 0.67, "centre's_neighbours": [{"atoms": "Si8–Si10", "group": "SiH₂(O)(Si), which leaves", "length_ang": 3.123, "bond_order": 0, "charge": 0.83}, {"atoms": "Si8–Si7", "group": "SiH₂(Si)", "length_ang": 2.347, "bond_order": 0.97, "charge": 0.2}, {"atoms": "Si8–Si9", "group": "SiH₂(Si)", "length_ang": 2.357, "bond_order": 0.96, "charge": 0.18}, {"atoms": "Si8–O12", "group": "O(Si)", "length_ang": 1.678, "bond_order": 0.7, "charge": -0.99, "hydrogen_bonds_accepted": 2}, {"atoms": "Si8–H28", "group": "H", "length_ang": 1.487, "bond_order": 0.92, "charge": -0.12}]}], "barrier": {"at_25_C_kJ_per_mol": {"ωB97M-V": 119.9, "PBE0-D3(BJ)": 109.3, "LC-ωPBE-D3(BJ)": 150.6, "ωB97M-V in C-PCM": 110.6}, "range_over_the_methods_kJ_per_mol": 65.6, "that_range_as_percent_of_ωB97M-V's_barrier": 55, "by_ωB97M-V_it_runs": "from the separate reactants to saddle 2", "its_parts_by_ωB97M-V_kJ_per_mol": {"energy_in_a_vacuum": -51.1, "the_continuum": 94.5, "zero_point_energy": 6.2, "thermal_enthalpy": -6.7, "minus_T_times_entropy": 77.1}, "the_same_rise_by_the_structures'_B3LYP-D4_kJ_per_mol": 118.5}, "rates": [{"celsius": 25, "barrier_by_ωB97M-V_kJ_per_mol": 119.9, "log10_of_the_rate_per_second_with_1_mol_per_L_of_etchant_with_its_parts_together": {"ωB97M-V": -8.2, "PBE0-D3(BJ)": -6.3, "r²SCAN-D4": -2.1, "LC-ωPBE-D3(BJ)": -13.6, "ωB97M-V in C-PCM": -6.6}}, {"celsius": 80, "barrier_by_ωB97M-V_kJ_per_mol": 133.7, "log10_of_the_rate_per_second_with_1_mol_per_L_of_etchant_with_its_parts_together": {"ωB97M-V": -6.9, "PBE0-D3(BJ)": -5.3, "r²SCAN-D4": -1.7, "LC-ωPBE-D3(BJ)": -11.4, "ωB97M-V in C-PCM": -5.5}}], "net_reaction": {"about": "That bond's reaction with the neutral reagent, between separate molecules in the continuum with no explicit water, each at 1 mol/L but for water, which is pure. The path's own products may differ from these, as by taking up water. Against eight measured equilibria, ωB97M-V's net reactions are 28 kJ/mol (109%) too favourable for the four in which HF replaces a borate's OH, and 6 (47%) off on average for the rest.", "smiles": "OO + [SiH2]1[SiH]2[SiH2][SiH]3[SiH2][SiH]1[SiH2][SiH]([SiH2]2)[SiH2]3 >> O + O1[SiH2][SiH]2[SiH2][SiH]3[SiH2][SiH]1[SiH2][SiH]([SiH2]2)[SiH2]3", "free_energy_at_25_C_kJ_per_mol": {"ωB97M-V": -463.4, "PBE0-D3(BJ)": -438.4, "r²SCAN-D4": -453.0, "LC-ωPBE-D3(BJ)": -452.1, "CCSD(T)": -468.3, "ωB97M-V in C-PCM": -465.5}, "energy_without_thermal_terms_by_ωB97M-V_kJ_per_mol": -477.6}, "other_saddles_or_held_points": {"about": "These are the structures' own B3LYP-D4 energies, with no thermal terms, above the reactants' complex. None is on the paths above.", "list": [{"between": ["the reactants' complex", "an adduct"], "is_a_saddle": true, "energy_kJ_per_mol": 64.1, "changing_bonds_ang": ["Si–O 2.26", "O–H 1.47", "F–H 1.07", "O–H 1.05", "O–H 1.29"]}, {"between": ["the products' complex", "an adduct"], "is_a_saddle": true, "energy_kJ_per_mol": 79.4, "changing_bonds_ang": ["Si–Si 2.44", "Si–O 2.52", "O–O 1.61", "O–H 1.24", "F–H 1.11"]}]}, "starts_in_the_search": 8374, "series": ["A bond at a corner of a ten-atom cage cut from silicon and capped with H, as on a (111) face, in which what changes is the centre's groups", "Si–Si bonds of a centre with H in cages cut from silicon, in which what changes is the site", "MH–M′ in a ten-atom cage, as on a (111) face, in which what changes is the elements", "SiH–Si at a corner of a ten-atom cage cut from silicon and capped with H, as on a (111) face with each etchant"], "structures_ang": {"the separate cluster": ["Si 2.608 -0.470 -0.555", "Si 1.339 -1.629 1.045", "Si -0.480 -2.666 -0.016", "Si -1.821 -1.046 -1.058", "Si -0.543 0.114 -2.649", "Si 1.279 1.159 -1.601", "Si 0.479 2.664 0.014", "Si -0.793 1.516 1.619", "Si 0.545 -0.113 2.651", "Si -2.605 0.468 0.556", "H 3.126 -1.426 -1.574", "H 3.776 0.179 0.103", "H 2.189 -2.660 1.708", "H -1.287 -3.418 0.986", "H 0.016 -3.638 -1.030", "H -2.979 -1.706 -1.727", "H -0.052 -0.833 -3.688", "H -1.392 1.138 -3.322", "H 2.089 1.896 -2.615", "H -0.364 3.701 -0.643", "H 1.624 3.352 0.674", "H -1.299 2.478 2.642", "H -0.253 -0.840 3.678", "H 1.694 0.539 3.339", "H -3.433 -0.253 1.562", "H -3.466 1.494 -0.097"], "the reactants' complex": ["Si -3.340 0.453 2.418", "Si -1.883 1.600 0.980", "Si -2.506 1.225 -1.251", "Si -2.487 -1.075 -1.717", "Si -3.935 -2.201 -0.253", "Si -3.248 -1.848 1.963", "Si -1.046 -2.615 2.239", "Si 0.401 -1.476 0.780", "Si 0.304 0.811 1.300", "Si -0.310 -1.898 -1.416", "O 4.582 0.060 -2.035", "O 3.349 -0.465 -1.496", "F 5.090 1.975 -0.419", "O 4.107 0.186 1.261", "O 1.773 1.486 -2.474", "O 3.030 3.400 -0.999", "H -4.734 0.945 2.233", "H -2.950 0.707 3.833", "H -1.938 3.063 1.273", "H -1.536 1.913 -2.152", "H -3.857 1.793 -1.515", "H -2.920 -1.304 -3.127", "H -3.925 -3.658 -0.563", "H -5.328 -1.705 -0.431", "H -4.155 -2.581 2.894", "H -0.990 -4.078 1.964", "H -0.617 -2.401 3.649", "H 1.789 -1.985 0.970", "H 0.696 1.001 2.724", "H 1.241 1.596 0.457", "H 0.607 -1.270 -2.404", "H -0.298 -3.369 -1.653", "H 4.811 0.812 -1.399", "H 2.673 0.180 -1.848", "H 3.654 -0.290 0.541", "H 4.532 0.928 0.762", "H 0.835 1.452 -2.236", "H 2.152 2.235 -1.942", "H 3.844 2.876 -0.733", "H 2.531 3.523 -0.177"], "saddle 1": ["Si 3.908 -0.604 -1.251", "Si 3.717 1.567 -0.375", "Si 3.170 1.398 1.903", "Si 1.104 0.305 2.145", "Si 1.374 -1.852 1.272", "Si 1.863 -1.736 -1.019", "Si 0.259 -0.549 -2.252", "Si -0.008 1.592 -1.329", "Si 2.048 2.698 -1.581", "Si -0.456 1.605 0.979", "O -1.476 -0.386 0.488", "O -2.048 -0.953 1.700", "F -4.122 -2.357 -1.590", "O -3.495 -0.180 -0.897", "O -4.467 0.444 1.639", "O -2.877 -3.419 0.700", "H 4.296 -0.535 -2.689", "H 4.986 -1.343 -0.534", "H 5.020 2.280 -0.536", "H 3.123 2.761 2.506", "H 4.266 0.654 2.591", "H 0.797 0.223 3.606", "H 0.208 -2.736 1.528", "H 2.551 -2.499 1.928", "H 2.015 -3.113 -1.578", "H -1.020 -1.303 -2.340", "H 0.775 -0.416 -3.647", "H -1.047 2.341 -2.100", "H 2.455 2.749 -3.016", "H 1.947 4.106 -1.103", "H 0.149 2.979 1.279", "H -1.813 1.841 1.536", "H -2.551 -0.256 -0.330", "H -2.865 -0.416 1.842", "H -3.846 -1.364 -1.317", "H -3.354 0.427 -1.640", "H -4.336 0.379 0.667", "H -4.340 1.383 1.843", "H -3.330 -3.149 -0.122", "H -2.579 -2.568 1.095"], "intermediate 1": ["Si -1.457 -1.785 -3.994", "Si 0.204 -2.715 -2.621", "Si -0.798 -3.772 -0.785", "Si -1.898 -2.129 0.483", "Si -3.689 -1.484 -0.892", "Si -2.809 -0.337 -2.736", "Si -1.464 1.391 -1.900", "Si 0.285 0.592 -0.551", "Si 1.531 -0.977 -1.777", "Si -0.507 -0.306 1.494", "O 0.545 1.064 2.302", "O 0.423 1.032 3.758", "F 3.235 0.424 4.350", "O 0.591 3.746 1.919", "O 3.223 1.145 2.064", "O 3.330 3.849 1.837", "H -2.292 -2.871 -4.582", "H -0.833 -1.048 -5.131", "H 1.047 -3.650 -3.426", "H -1.680 -4.875 -1.273", "H 0.286 -4.427 0.008", "H -2.548 -2.900 1.604", "H -4.609 -0.550 -0.175", "H -4.540 -2.613 -1.376", "H -3.876 0.234 -3.613", "H -2.304 2.345 -1.118", "H -0.876 2.165 -3.032", "H 1.202 1.759 -0.367", "H 2.210 -0.270 -2.903", "H 2.608 -1.546 -0.915", "H -1.732 0.234 2.155", "H 0.264 -1.340 2.249", "H 0.204 3.959 1.057", "H 1.302 0.711 4.047", "H 3.312 0.748 3.369", "H 0.498 2.761 2.005", "H 3.397 2.122 2.000", "H 2.234 1.083 1.967", "H 3.643 4.314 2.628", "H 2.341 3.917 1.871"], "saddle 2": ["Si -0.121 -2.125 -3.475", "Si 1.078 -1.960 -1.463", "Si -0.306 -2.680 0.292", "Si -2.286 -1.423 0.406", "Si -3.400 -1.632 -1.646", "Si -2.047 -0.788 -3.364", "Si -1.453 1.430 -2.876", "Si -0.217 1.552 -0.877", "Si 1.717 0.287 -1.237", "Si -1.821 0.829 0.910", "O -0.150 0.798 1.519", "O 0.037 0.161 3.015", "F 0.470 2.731 4.421", "O 2.591 -0.688 2.748", "O 1.416 2.936 2.222", "O 3.815 1.713 2.345", "H -0.513 -3.540 -3.735", "H 0.742 -1.690 -4.611", "H 2.279 -2.846 -1.542", "H -0.622 -4.120 0.061", "H 0.440 -2.609 1.580", "H -3.152 -2.050 1.453", "H -4.692 -0.887 -1.609", "H -3.728 -3.058 -1.940", "H -2.772 -0.854 -4.669", "H -2.696 2.249 -2.787", "H -0.665 1.973 -4.023", "H 0.180 2.989 -0.732", "H 2.445 0.669 -2.486", "H 2.684 0.435 -0.116", "H -2.921 1.553 0.128", "H -2.397 1.140 2.269", "H 1.646 -0.395 2.846", "H 0.016 0.970 3.563", "H 3.442 0.799 2.454", "H 2.599 -1.234 1.947", "H 0.868 2.233 1.793", "H 0.913 2.872 3.498", "H 2.337 2.554 2.242", "H 4.244 1.706 1.476"], "the products' complex": ["Si 2.988 0.919 -3.025", "Si 3.767 -0.115 -1.067", "Si 3.391 1.377 0.705", "Si 1.087 1.700 1.007", "Si 0.121 2.497 -0.982", "Si 0.664 1.220 -2.878", "Si -0.307 -0.915 -2.856", "Si 0.333 -2.048 -0.903", "Si 2.683 -2.179 -0.773", "Si 0.211 -0.359 1.720", "O -2.991 0.086 -0.041", "O -0.332 -1.244 0.411", "F -4.366 -1.193 1.762", "O -2.487 -3.010 1.653", "O -2.778 2.220 1.800", "O -3.748 0.377 3.710", "H 3.303 0.082 -4.216", "H 3.669 2.233 -3.190", "H 5.232 -0.375 -1.185", "H 4.065 2.666 0.385", "H 3.982 0.846 1.964", "H 0.866 2.697 2.093", "H 0.657 3.870 -1.205", "H -1.355 2.604 -0.849", "H 0.183 1.961 -4.081", "H -1.790 -0.836 -2.948", "H 0.199 -1.687 -4.025", "H -0.228 -3.426 -0.879", "H 3.105 -2.817 0.504", "H 3.085 -3.076 -1.895", "H 1.273 -1.150 2.397", "H -0.938 -0.208 2.638", "H -3.558 -0.410 0.613", "H -2.146 -0.393 -0.030", "H -3.223 -2.342 1.716", "H -1.775 -2.529 1.202", "H -3.089 1.678 2.559", "H -2.778 1.570 1.063", "H -3.994 -0.269 2.983", "H -2.980 -0.021 4.146"]}, "run_times": ["search by a learned potential (OrbMol-v2) plus a model of solvation (40 atoms): 1,317 s on 32 vCPUs (AMD EPYC).", "convergence of saddles, with the descents to their ends, by B3LYP-D4 in C-PCM water, in PySCF, 5 runs (40 atoms): 2,141 to 3,363 s each on 32 vCPUs (AMD EPYC).", "relaxation of the lowest candidates by B3LYP-D4 in C-PCM water, in PySCF, 4 runs (40 atoms): 196 to 1,857 s each on 32 vCPUs (AMD EPYC).", "vibrations by B3LYP-D4 in C-PCM water, in PySCF, 12 runs (26 to 40 atoms): 543 to 2,001 s each on 32 vCPUs (AMD EPYC).", "def2-TZVPD single points in PySCF, in four functionals in SMD water, and in ωB97M-V also in C-PCM and a vacuum, 9 runs (40 atoms): 961 to 1,508 s each on 16 vCPUs (AMD EPYC, Intel Xeon).", "search by a learned potential (OrbMol-v2) plus a model of solvation, 3 runs (14 to 27 atoms): 37 to 355 s each on 16 vCPUs (AMD EPYC, Intel Xeon).", "relaxation of the lowest candidates by B3LYP-D4 in C-PCM water, in PySCF, 2 runs (26 to 27 atoms): 52 to 148 s each on 16 vCPUs (AMD EPYC, Intel Xeon).", "relaxation of the lowest candidates by B3LYP-D4 in C-PCM water, in PySCF, 3 runs (3 to 14 atoms): 17 to 152 s each on 4 vCPUs (AMD EPYC).", "vibrations by B3LYP-D4 in C-PCM water, in PySCF, 3 runs (3 to 14 atoms): 7 to 247 s each on 4 vCPUs (AMD EPYC).", "search by a learned potential (OrbMol-v2) plus a model of solvation, 2 runs (3 to 4 atoms): 10 to 60 s each on 4 vCPUs (AMD EPYC).", "def2-TZVPD single points in PySCF, in four functionals in SMD water, and in ωB97M-V also in C-PCM and a vacuum, 4 runs (3 to 26 atoms): 18 to 874 s each on 4 vCPUs (AMD EPYC).", "def2-TZVPD single points in PySCF, in four functionals in SMD water, and in ωB97M-V also in C-PCM and a vacuum (27 atoms): 681 s on 8 vCPUs (Intel Xeon)."]}